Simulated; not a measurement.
{"formula": "Sr2Pd3Sn4Bi", "space_group": "P-4m2", "property": "orbital make-up of the electronic states", "method": {"name": "r²SCAN, with Löwdin's projections of the states", "program": "our DFT code", "known_error": "In our tests on 61 crystals, our DFT code and VASP agreed within 0.05 eV on a centre and 1 point on a share nine times in ten, but another choice of orbitals often changes a share by 10 to 60% of itself, and typically moves a centre by 0.1 eV, or by 0.3 for an early metal's d and 0.7 for a metal's p."}, "notes": ["Our DFT code projects the states on free atoms' orbitals, made orthogonal by Löwdin's method, and our own script averages over energy, so counts and shares are approximate.", "A shell's centre is the mean energy of the middle 80% of its filled states, over all its element's atoms, and its marks are the means around their 10% and 90% points. Its count includes its share of the bonds, so a formally empty shell has one too.", "Energies are from the Fermi level, and states are counted down to −12 eV, or −17 for Sn 5s, Sn 5p, Bi 6s and Bi 6p. A shell may have gaps between its marks, so its centre is a mean and needn't be a level. Weight in a distant band can pull a mark far out, and the centre too.", "Densities of states are of both spins, and are converged to about 5%, except beside narrow peaks and in dips. Those at the Fermi level are averaged over about 0.1 eV, so beside a steep edge they take in its tail.", "The rest of the states lies in shells that aren't named, such as most elements' outer s, or in no orbital, as between the atoms. Most metals' empty p shells aren't projected on, so their neighbours' counts and shares take in part of that weight.", "The empty d shell of Sr is projected on for the shares, and not for the counts.", "The d shell of Sr is wide enough to take in part of the neighbours' states, so its weight at the Fermi level can be too high.", "These states are calculated without spin–orbit coupling, which would split Bi 6p and Sn 5p."], "values": {"filled_shells": {"Pd 4d": {"electrons_per_atom": 9.4, "centre_eV": -3.17, "lower_mark_eV": -4.4, "upper_mark_eV": -1.8}, "Sn 5s": {"electrons_per_atom": 1.5, "centre_eV": -7.44, "lower_mark_eV": -9.6, "upper_mark_eV": -2.2}, "Sn 5p": {"electrons_per_atom": 2.9, "centre_eV": -2.84, "lower_mark_eV": -6.1, "upper_mark_eV": -0.5}, "Bi 6s": {"electrons_per_atom": 1.8, "centre_eV": -11.41, "lower_mark_eV": -12.6, "upper_mark_eV": -4.2}, "Bi 6p": {"electrons_per_atom": 3.2, "centre_eV": -3.89, "lower_mark_eV": -8.0, "upper_mark_eV": -1.2}}, "states_at_the_fermi_level_per_eV_per_atom": 0.37, "mean_states_per_eV_per_atom_in_ranges_from_the_fermi_level": {"−1.5 to 0 eV": 0.48, "−0.3 to 0 eV": 0.38, "0 to 0.3 eV": 0.36, "0 to 1.5 eV": 0.34}, "shares_at_the_fermi_level_percent": {"Sn 5p": 44, "Sr 4d": 17, "Pd 4d": 16, "Sn 5s": 7, "Bi 6p": 6, "Bi 6s": 2, "the rest": 9}, "states_at_the_fermi_level_per_eV_per_atom_of_its_element": {"Sr 4d": 0.32, "Pd 4d": 0.2, "Sn 5s": 0.062, "Sn 5p": 0.41, "Bi 6s": 0.064, "Bi 6p": 0.21}}, "structure": {"cell": {"a": 4.642, "c": 11.7}, "sites": [["Sr", "2g", 0, 0.5, 0.265], ["Pd", "1a", 0, 0, 0], ["Pd", "2g", 0, 0.5, 0.621], ["Sn", "1c", 0.5, 0.5, 0.5], ["Sn", "1d", 0, 0, 0.5], ["Sn", "2g", 0, 0.5, 0.844], ["Bi", "1b", 0.5, 0.5, 0]], "relaxed_in": "r²SCAN", "starting_structure": "a calculated one from the Alexandria database"}, "ground_state": {"method": "r²SCAN", "program": "our DFT code", "energy_above_hull_meV_per_atom": 112, "magnetic_order": "none"}, "notes_on_the_results": {"notes": ["Within 1.5 eV of the Fermi level the density of states, per eV and atom and averaged over about 0.1 eV, is highest (0.73) at +0.45 eV. It stays above half of that from +0.28 to +0.68 eV. Within 1.5 eV of the Fermi level it is lowest (0.12) at +1.30 eV."]}, "run_times": {"this_property": ["Our DFT code, r²SCAN single point with density of states, 2 runs (10 atoms, 192 k-points, 1,176-point k-mesh for the density of states): 21 to 53 s each on 16 vCPUs.", "Of these, the runs added for the analysis of the shells (methods run: r²SCAN) used 5.6 vCPU-minutes.", "Of these, the runs added for the analysis of the Fermi level (methods run: r²SCAN) used 14 vCPU-minutes.", "A calculation may also rest on runs that weren't added for it."]}}